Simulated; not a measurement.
{"formula": "HfMo2O8", "space_group": "C2/c", "property": "point defect", "of": {"defect": "O vacancy", "site": ["O", "8f", 0.1333, 0.4629, 0.6639]}, "method": {"name": "HSE06 supercell at one k-point, with the atoms held where r²SCAN left them after a search in PBEsol, and corrected for its size", "program": "VASP 6.6.1, with our DFT code for the band gap and the permittivities, and pydefect 0.10.1 for the correction", "known_error": "Seven anion vacancies' levels were 0.5 eV from measured ones on average."}, "notes": ["VASP then ran HSE06 on three of the defect's structures and on the perfect cell, with the atoms held. Those are the states that were stable in r²SCAN or might become so, and the hybrid hasn't tested any other charge. The valence-band top is the perfect cell's highest level, moved by r²SCAN's step from its k-point to the true top, and the gap of 4.4 eV is HSE06's by our DFT code. These values leave out spin–orbit coupling, which hardly changes the ground state's gap.", "Only the nearest neighbours are listed, so longer bonds may be left out.", "In such a compound of Mo, HSE06's gap may be too wide as well as too narrow, and the levels' depths err with it.", "The remaining notes are on the crystal's structure and ground state.", "In a wide-gap oxide of Ti, V, Nb, Ta, Mo or W, the gap in r²SCAN is typically 0 to 15% below the measured edge of absorption, by our tests."], "caution": "Some of these results are doubtful; see the notes after them.", "structure": {"cell": {"a": 11.453, "b": 7.882, "c": 7.444, "beta": 122.28}, "sites": [["Hf", "4e", 0, 0.0192, 0.25], ["Mo", "8f", 0.2179, 0.278, 0.7577], ["O", "8f", 0.0931, 0.1127, 0.58], ["O", "8f", 0.1333, 0.4629, 0.6639], ["O", "8f", 0.1451, 0.2034, 0.2873], ["O", "8f", 0.1534, 0.1644, 0.9381]], "relaxed_in": "r²SCAN", "starting_structure": "a calculated one from the Materials Project"}, "values": {"host_band_gap_eV": 4.38, "stable_charges": [2, 1, 0], "further_charges_may_be_stable": true, "transition_levels": [{"charges": "+2/+1", "above_valence_band_eV": 2.47, "below_conduction_band_eV": 1.9}, {"charges": "+1/0", "above_valence_band_eV": null, "below_conduction_band_eV": null}]}, "ground_state": {"method": "r²SCAN", "program": "our DFT code", "energy_above_hull_meV_per_atom": 0, "magnetic_order": "none"}, "notes_on_the_results": {"notes": ["Charges from +2 to 0 were calculated, in a supercell of 88 atoms whose images lie 10.8 Å apart. There, at one mean-value k-point, away from Γ, VASP relaxed seven defect structures with PBEsol, and then, with r²SCAN, the best at each charge that the defect held. A relaxation stops, often at its first step in the second functional, once it is predicted to gain under 4 meV more in the first or 8 meV in the second, and that gain is counted. One that runs out of steps may have up to 50 meV left. The size correction (after Kumagai and Oba) uses a static permittivity of 10.8 to 15.3 by axis. Of three sites it is on the one that is lowest at a charge of +2, by 0.10 and 1.09 eV in PBEsol. Its other charges were started only there, and on another site its levels may differ. Of the four sites that O has, only three were calculated.", "As the Fermi level rises through the gap, the defect's charge goes from +2 to +1, then 0. (+2/+1) lies 2.47 eV above the valence-band top and 1.90 eV below the conduction-band bottom. (+1/0) isn't settled: at a charge of 0, a further electron may well be held like the one before it, but this method can't show by how much. It isn't known whether the defect can turn negative.", "Counting from the valence-band top, the study from r²SCAN's energies, in the same gap, has (+2/+1) at 2.43 eV; (+1/0) not settled. That study's energy at a charge of +1 isn't plain r²SCAN's, whose self-interaction tends to spread a carrier. The trapped electron's energy is taken from its orbital, as calculated in the same structure without that carrier.", "At a charge of +2, one Mo atom nearby moves 1.1 Å away from the site, and then has 5 O at 1.75 to 2.01 Å. At a charge of +1, with one unpaired electron and 77% of the atoms' spin on one Mo, one Mo atom nearby moves 1.0 Å away from the site, and then has 5 O at 1.76 to 2.03 Å.", "At a charge of +1, HSE06 leaves a force of 1.8 eV/Å, net of any in the perfect cell, on an atom, so that state might gain up to some tenths of an eV by relaxing. With self-interaction taken out, the study in r²SCAN traps an electron 1.95 eV from the conduction-band bottom, at a charge of +1. Methods can differ by half an eV or more on such a carrier, even on one structure.", "Another form of this crystal is 3 meV per atom lower, so this one may be unstable to a distortion that this supercell can't hold."]}, "run_times": {"this_property": ["Our DFT code, r²SCAN single point (22 atoms, 36 k-points): 14 s on 4 vCPUs (AMD EPYC).", "Our DFT code, HSE06 single point with band energies (22 atoms, 3×3×3 k-mesh, bands at 3 k-points): 88 s on 16 vCPUs (AMD EPYC).", "Our DFT code, r²SCAN single point with band energies (22 atoms, 75 k-points, bands at 4 k-points): 17 s on 4 vCPUs (AMD EPYC).", "Our DFT code, r²SCAN DFPT Γ-point phonons, permittivity and Born charges with their ground state (22 atoms, 36 k-points, further k-points of its own for the field's response): 57 s on 16 vCPUs (AMD EPYC).", "pydefect, finite-size charge corrections, 14 runs: 2 to 4 s each on 4 vCPUs, summing to 34 s.", "Its runs, timed or not, include those on the perfect crystal, and the semilocal search for the defect's structures."]}}